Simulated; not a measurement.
{"formula": "ScPdGa", "space_group": "P6_3/mmc", "property": "orbital make-up of the electronic states", "method": {"name": "r²SCAN, with Löwdin's projections of the states", "program": "our DFT code", "known_error": "In our tests on 61 crystals, our DFT code and VASP agreed within 0.05 eV on a centre and 1 point on a share nine times in ten, but another choice of orbitals often changes a share by 10 to 60% of itself, and typically moves a centre by 0.1 eV, or by 0.3 for an early metal's d and 0.7 for a metal's p."}, "notes": ["Our DFT code projects the states on free atoms' orbitals, made orthogonal by Löwdin's method, and our own script averages over energy, so counts and shares are approximate.", "A shell's centre is the mean energy of the middle 80% of its filled states, over all its element's atoms, and its marks are the means around their 10% and 90% points. Its count includes its share of the bonds, so a formally empty shell has one too.", "Energies are from the Fermi level, and states are counted down to −12 eV, or −17 for Sc 3d, Ga 4s and Ga 4p. A shell may have gaps between its marks, so its centre is a mean and needn't be a level. Weight in a distant band can pull a mark far out, and the centre too.", "Densities of states are of both spins, and are converged to about 5%, except beside narrow peaks and in dips. Those at the Fermi level are averaged over about 0.1 eV, so beside a steep edge they take in its tail.", "The rest of the states lies in shells that aren't named, such as most elements' outer s, or in no orbital, as between the atoms. Most metals' empty p shells aren't projected on, so their neighbours' counts and shares take in part of that weight.", "The d shell of Sc is wide enough to take in part of the neighbours' states, so its weight in the filled states and at the Fermi level can be too high."], "caution": "The crystal's structure or ground state is in some doubt; see the notes after the results.", "values": {"filled_shells": {"Sc 3d": {"electrons_per_atom": 1.8, "centre_eV": -2.1, "lower_mark_eV": -5.7, "upper_mark_eV": -0.3}, "Pd 4d": {"electrons_per_atom": 9.2, "centre_eV": -3.56, "lower_mark_eV": -4.7, "upper_mark_eV": -2.3}, "Ga 4s": {"electrons_per_atom": 1.2, "centre_eV": -6.62, "lower_mark_eV": -8.1, "upper_mark_eV": -1.9}, "Ga 4p": {"electrons_per_atom": 2.5, "centre_eV": -2.58, "lower_mark_eV": -5.1, "upper_mark_eV": -0.5}}, "states_at_the_fermi_level_per_eV_per_atom": 0.4, "mean_states_per_eV_per_atom_in_ranges_from_the_fermi_level": {"−1.5 to 0 eV": 0.54, "−0.3 to 0 eV": 0.42, "0 to 0.3 eV": 0.4, "0 to 1.5 eV": 0.62}, "shares_at_the_fermi_level_percent": {"Sc 3d": 42, "Ga 4p": 34, "Pd 4d": 15, "Ga 4s": 2, "the rest": 7}, "states_at_the_fermi_level_per_eV_per_atom_of_its_element": {"Sc 3d": 0.51, "Pd 4d": 0.18, "Ga 4s": 0.023, "Ga 4p": 0.41}}, "structure": {"cell": {"a": 4.4, "c": 6.117}, "sites": [["Sc", "2a", 0, 0, 0], ["Pd", "2c", "1/3", "2/3", 0.25], ["Ga", "2d", "1/3", "2/3", 0.75]], "relaxed_in": "r²SCAN", "starting_structure": "a calculated one from the Open Quantum Materials Database"}, "ground_state": {"method": "r²SCAN", "program": "our DFT code", "energy_above_hull_meV_per_atom": 7, "magnetic_order": "none"}, "notes_on_the_results": {"notes": ["Within 1.5 eV of the Fermi level the density of states, per eV and atom and averaged over about 0.1 eV, is highest (1.02) at +0.95 eV. It stays above half of that from +0.48 to +1.23 eV. Within 1.5 eV of the Fermi level it is lowest (0.35) at the upper end of that range.", "The remaining notes are on the crystal's structure and ground state.", "The crystal lies 7 meV per atom above another structure of this formula, one from the Materials Project in space group Pnma."]}, "run_times": {"this_property": ["Our DFT code, r²SCAN single point with density of states (6 atoms, 486 k-points, 3,179-point k-mesh for the density of states): 20 s on 4 vCPUs (AMD EPYC)."]}}